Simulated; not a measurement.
{"formula": "ScTi2O5", "space_group": "Cc", "property": "piezoelectric response", "method": {"name": "r²SCAN+U (U = 1.4 eV on Ti), from the Berry phases and stresses of strained cells, the Born charges and the vibrations at Γ, at 0 K, with those charges from Berry phases, and with the electronic permittivity in HSE06, in its magnetic order", "program": "dft", "known_error": "In our tests of r²SCAN on three crystals like wurtzite, d₃₃ was 2 to 20% from the measured one, and a soft crystal's coefficients, or those whose electrons' and atoms' parts largely cancel, can be much further off; none of those tests was on a magnet."}, "notes": ["Perturbation theory here doesn't take r²SCAN with spin, so the electronic permittivity, on which k² and g rest in part, is HSE06's. In our tests HSE06's electronic permittivity was 5% below the measured one in MnO, and 7 to 25% below PBEsol+U's in four oxides.", "The coefficients are the independent ones of one domain, in Voigt's notation, with x along a and y in the plane of a and b. e is for a held strain, and d for a free crystal.", "The remaining notes are on the crystal's structure and ground state.", "r²SCAN+U can choose the wrong magnetic order, or give one to a crystal that really has none.", "A U can give moments to a compound with one d electron that really has none, as it does the metal SrVO₃, and VO₂, whose ions really pair.", "With a U, an order of the d orbitals can distort a crystal far more than it really does."], "structure": {"cell": {"a": 10.246, "b": 5.257, "c": 7.182, "beta": 111.27}, "sites": [["Sc", "4a", 0, 0.0037, 0], ["Ti", "4a", 0.1308, 0.4928, 0.2175], ["Ti", "4a", 0.3664, 0.0014, 0.7769], ["O", "4a", 0.0739, 0.3414, 0.9331], ["O", "4a", 0.1972, 0.1568, 0.6645], ["O", "4a", 0.3073, 0.3276, 0.3299], ["O", "4a", 0.4158, 0.1449, 0.0501], ["O", "4a", 0.493, 0.2875, 0.7489]], "relaxed_in": "r²SCAN+U (U = 1.4 eV on Ti)", "starting_structure": "a calculated one from the Alexandria database"}, "values": {"largest_longitudinal_e_C_per_m2": 0.5, "largest_longitudinal_d_pC_per_N": 2.3, "largest_shear_d_pC_per_N": 4.8, "size_of_hydrostatic_d_pC_per_N": 0.8, "largest_longitudinal_g_mV_m_per_N": 11.7, "largest_thickness_coupling_k2_percent": 0.4, "largest_shear_thickness_coupling_k2_percent": 0.8, "largest_clamped_film_e31f_C_per_m2": 0.41, "largest_harvesting_figure_GPa": 0.8, "e_C_per_m2": {"e11": -0.25, "e12": -0.27, "e13": 0.07, "e15": -0.12, "e24": 0.09, "e26": -0.43, "e31": -0.24, "e32": 0.09, "e33": 0.06, "e35": -0.12}, "d_pC_per_N": {"d11": -1.0, "d12": -0.8, "d13": 1.0, "d15": -0.9, "d24": 1.1, "d26": -4.7, "d31": -1.3, "d32": 0.6, "d33": 0.6, "d35": -1.0}, "elastic_constants_GPa": {"C11": 281, "C12": 127, "C13": 142, "C22": 338, "C23": 117, "C33": 297, "C44": 89.7, "C55": 81.3, "C66": 93.1, "C15": 27.1, "C25": 10.5, "C35": -11.1, "C46": 3.0}}, "ground_state": {"method": "r²SCAN+U", "program": "dft", "energy_above_hull_meV_per_atom": 18, "magnetic_order": "ferromagnetic"}, "notes_on_the_results": {"notes": ["The longitudinal e is largest in size along (x, y, z) = (0.67, 0.74, 0.05), at −0.50 C/m². Of that, −0.05 comes from the electrons with the atoms held, and −0.45 from the atoms' shifts, to which the vibration at 292 cm⁻¹ (59% O, 21% Sc and 19% Ti, by kinetic energy) gives −0.26.", "A plate's most nearly longitudinal thickness vibration has a coupling k² of up to 0.4%, with the plate's normal along (x, y, z) = (0.71, 0.71, 0.00). Along it, the static permittivity with the cell held is 21.9, and the stiffness against stretching is 312 GPa. A shear thickness vibration's k² is up to 0.8%, with the normal along (x, y, z) = (0.01, 0.94, 0.34). Its motion is along (x, y, z) = (0.98, 0.02, −0.18), with an e of 0.41 C/m² in size and a stiffness at zero field of 91.8 GPa. The static permittivity along that normal is 24.3.", "In a film that its substrate holds in the plane, the transverse coefficient e₃₁,f, which is the charge on its faces for a stretch in the plane, is up to 0.41 C/m² in size, with the film's normal along (x, y, z) = (−0.52, 0.83, 0.21). With that normal, e₃₁,f is −0.41 C/m² for a stretch along (x, y, z) = (0.74, 0.56, −0.37), against −0.21 for one across that. Of the −0.41, −0.07 comes from the electrons with the atoms held, and −0.34 from the atoms' shifts, to which the vibration at 292 cm⁻¹ (59% O, 21% Sc and 19% Ti, by kinetic energy) gives −0.30. The harvesting figure e₃₁,f²/ε is up to 0.8 GPa, with the normal along (x, y, z) = (−0.54, 0.82, 0.20), where the film's relative permittivity is 22.8.", "In size, the largest longitudinal d is 2.3 pC/N, along (x, y, z) = (0.64, 0.77, 0.00). The largest voltage coefficient g of a plate with electrodes on its faces, which is d over the free crystal's permittivity, both along its normal, is 11.7 mV m/N, along (x, y, z) = (0.68, 0.73, 0.00). The largest shear coefficient of any cut is 4.8 pC/N in size, with the field along b, and the shear in a plane that contains the field. The hydrostatic coefficient, which is the polarisation that an equal pressure on all sides gives, is 0.8 pC/N in size.", "For comparison, the crystal was relaxed again and calculated wholly in PBEsol, with a U of 4 eV on Ti. Its volume there is 0.2% larger. That gives a largest longitudinal e of 0.68 C/m² and d of 2.7 pC/N. That relaxation, and any run in PBEsol with phonons or Berry phases, count in this record's times, but not in its values.", "The remaining notes are on the crystal's structure and ground state.", "The crystal's relaxation began in space group C2/c with 16 atoms in the primitive cell, and didn't keep that symmetry."]}, "run_times": {"this_property": ["r²SCAN+U finite-difference Γ-point phonons with their ground state (16 atoms, 245 k-points, spin-polarised): 47 min on 16 vCPUs (AMD EPYC).", "r²SCAN+U single point with Berry-phase polarisation, 58 runs (16 atoms, spin-polarised): from 97 s (294 k-points) to 7.2 min (567 k-points) on 16 vCPUs (AMD EPYC), summing to 3.0 h.", "HSE06 single point (16 atoms, 48 k-points, spin-polarised): 3.8 min on 16 vCPUs (AMD EPYC).", "HSE06 DFPT permittivity and Born charges with their ground state (16 atoms, 48 k-points, 144-point k-mesh for the field's response in a reduced basis, 18-point k-mesh for the exact exchange in that response, spin-polarised): 65 min on 32 vCPUs (AMD EPYC).", "PBEsol+U single point, 4 runs (16 atoms, spin-polarised): from 12 s (30 k-points, light settings) to 25 s (60 k-points) on 4 vCPUs (AMD EPYC), summing to 69 s.", "PBEsol+U single point (16 atoms, 245 k-points, spin-polarised): 23 s on 16 vCPUs (AMD EPYC).", "PBEsol+U search for the lowest filling of the orbitals, 2 runs (16 atoms, 15 k-points, spin-polarised, light settings): 10 to 45 s each on 4 vCPUs (AMD EPYC).", "PBEsol+U relaxation (16 atoms, 60 k-points, spin-polarised, 8 steps): 28 s on 16 vCPUs (AMD EPYC).", "PBEsol+U single point with band energies, 3 runs (16 atoms, 245 k-points, spin-polarised): from 21 s (bands at 15 k-points) to 28 s (bands at 107 k-points) on 16 vCPUs (AMD EPYC), summing to 71 s.", "PBEsol+U DFPT Γ-point phonons, permittivity and Born charges with their ground state (16 atoms, 100 k-points, 120-point k-mesh for the field's response in a reduced basis, spin-polarised): 20 min on 16 vCPUs (AMD EPYC).", "PBEsol+U single point with Berry-phase polarisation, 9 runs (16 atoms, 245 k-points, spin-polarised): 67 s to 2.8 min each on 16 vCPUs (AMD EPYC), summing to 18 min.", "Together these used 107 vCPU-hours."]}}